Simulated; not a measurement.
{"formula": "Ag6Zn12Al", "space_group": "R-3", "property": "relaxed structure and formation energy", "method": {"name": "r²SCAN", "program": "dft", "known_error": "On alloys and other crystals with few anions or none in our tests, it missed measured formation enthalpies by 0.05 eV per atom and volumes by 1.5% on average. Its competing phases and elements may have used any of our builds. Put on one zero, their energies agreed within 0.13 meV per atom in nine of ten, but about one magnetic run in fifty ended in another state."}, "notes": ["A learned potential took the relaxation's first steps, and DFT finished it. No distortion of lower symmetry was looked for, except any that an order of spins or orbitals brings, so the crystal may be unstable against one.", "The hull is built from a list of measured and predicted phases of these elements, in the same method. Most of those were relaxed by a learned potential and then loosely by DFT, which in a few left the potential's cell as it was.", "In our tests the cohesive energies of 22 transition metals missed by 0.4 eV per atom on average, and a compound carries its elements' errors in proportion.", "The states at the Fermi level are averaged over about 0.1 eV.", "A label such as Zn1 counts that element's sites, in the structure's order.", "The formation energy is relative to fcc Ag, hcp Zn and fcc Al.", "Our list of phases has no other structure of this formula, so none was compared."], "structure": {"cell": {"a": 9.501, "c": 11.282}, "sites": [["Ag", "18f", 0.0227, 0.4291, 0.7096], ["Zn", "18f", 0.0469, 0.1817, 0.8061], ["Zn", "18f", 0.0583, 0.8569, 0.4106], ["Al", "3a", 0, 0, 0]], "relaxed_in": "r²SCAN", "before_relaxation": {"source": "a calculated one from the Alexandria database", "space_group": "R-3", "cell": {"a": 9.578, "c": 11.615}, "sites": [["Ag", "18f", 0.0224, 0.4297, 0.7084], ["Zn", "18f", 0.0443, 0.1815, 0.8062], ["Zn", "18f", 0.0585, 0.8534, 0.4123], ["Al", "3a", 0, 0, 0]]}}, "values": {"formation_energy_eV_per_atom": -0.006, "energy_above_hull_meV_per_atom": 40, "cohesive_energy_eV_per_atom": 2.03, "band_gap_eV": 0.0, "states_at_fermi_level_per_eV_per_atom": 0.17, "unenhanced_sommerfeld_coefficient_mJ_per_K2_per_mol_of_atoms": 0.41, "density_g_per_cm3": 8.24, "volume_Å3_per_atom": 15.47, "magnetic_order": "none", "dimensions_of_bonding": 3, "is_polar": false, "nearest_neighbours_Å": {"Zn–Zn": 2.6, "Ag–Zn": 2.62, "Zn–Al": 2.68}, "neighbours": {"Ag": "9 Zn at 2.62 to 2.91 Å, 1 Al at 2.72 Å and 2 Ag at 2.84 Å [distorted icosahedron]", "Zn1": "5 Zn (4 at 2.60 to 2.70 and 1 at 3.18 Å), 1 Al at 2.68 Å and 5 Ag at 2.70 to 2.91 Å", "Zn2": "7 Zn at 2.60 to 3.18 Å and 4 Ag at 2.62 to 2.78 Å", "Al": "6 Zn at 2.68 Å and 6 Ag at 2.72 Å [icosahedron]"}, "lowest_mixture_of_other_formulas": [{"formula": "AgZn2", "space_group": "Fd-3m", "share_of_atoms": 0.947, "formation_energy_eV_per_atom": -0.048, "structure_is_by_analogy": true}, {"formula": "Al", "share_of_atoms": 0.053}], "energy_above_that_mixture_meV_per_atom": 40}, "notes_on_the_results": {"notes": ["No lower state came from starting with parallel spins."]}, "run_times": {"relaxation_and_ground_state": ["The learned potential PET-MAD, first guess at the structure, which DFT may not use (19 atoms): 20 s on 4 vCPUs (AMD EPYC).", "r²SCAN single point, 2 runs (19 atoms): 20 s (32 k-points, spin-polarised) and 30 s (112 k-points, light settings) on 4 vCPUs (Intel Xeon).", "r²SCAN single point, 3 runs (19 atoms): from 8 s (112 k-points, spin-polarised, light settings) to 27 s (324 k-points) on 16 vCPUs, summing to 49 s.", "r²SCAN relaxation (19 atoms, 128 k-points, 5 steps): 16 s on 16 vCPUs (Intel Xeon).", "r²SCAN single point with band energies (19 atoms, 160 k-points, bands at 136 k-points): 28 s on 16 vCPUs (Intel Xeon).", "Together these used 29 vCPU-minutes."]}}